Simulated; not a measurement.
{"formula": "Rb2Mg3CdF12", "space_group": "R-3m", "property": "band gap", "method": {"name": "HSE06, without phonons or spin–orbit coupling", "program": "dft", "known_error": "We have no test on such magnets, and in our tests on 44 magnetic insulators of 3d metals HSE06 missed the measured gap by 0.7 eV on average."}, "notes": ["The least direct gap is taken within one spin.", "HSE06's band edges were sought on its k-mesh, at points where the ground state's bands lie at or near their edges, and where its own levels pointed to a narrower gap. So a place that symmetry doesn't fix is usually taken from those bands, and is only rough.", "Coordinates of k are in the reciprocal axes of the conventional cell.", "The remaining notes are on the crystal's structure and ground state.", "r²SCAN can choose the wrong magnetic order, or give one to a crystal that really has none."], "structure": {"cell": {"a": 7.266, "c": 18.372}, "sites": [["Rb", "6c", 0, 0, 0.3944], ["Mg", "9d", 0.5, 0, 0.5], ["Cd", "3a", 0, 0, 0], ["F", "18h", 0.1302, 0.8698, 0.1842], ["F", "18h", 0.1424, 0.8576, 0.942]], "relaxed_in": "r²SCAN", "starting_structure": "a calculated one from the Alexandria database"}, "values": {"band_gap_eV": 0.72, "gap_type": "indirect, but nearly direct", "valence_top_at": "near k = (0.33, 0.33, 0)", "conduction_bottom_at": "zone-boundary point k = (0, 0, 1.5)", "least_direct_gap_eV": 0.75, "least_direct_gap_at": "near k = (0.25, 0.25, 0)", "sizes_of_the_largest_moments_within_atomic_spheres_μB": {"Cd": 0.35, "F": 0.25}}, "ground_state": {"method": "r²SCAN", "program": "dft", "energy_above_hull_meV_per_atom": 80, "band_gap_eV": 0.1, "magnetic_order": "ferromagnetic"}, "notes_on_the_results": {"notes": ["Both edges belong to the minority spin."]}, "run_times": {"this_property": ["HSE06 single point with band energies, 2 runs (18 atoms, 3×3×3 k-mesh, spin-polarised): 37 s (bands at 5 k-points) and 38 s (bands at 7 k-points) on 16 vCPUs."]}}